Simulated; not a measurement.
{"formula": "Ca2Mg3Au9", "space_group": "C222", "property": "Bader charges", "method": {"name": "r²SCAN, with Bader's analysis of the density", "program": "our DFT code", "known_error": "In our tests on over 100 crystals, our DFT code's and VASP's mean charges of an element differed by 0.01 e in the median, and by about 0.3 e at most, in perchlorates, where our DFT code's match a calculation with all the electrons."}, "notes": ["Sites are numbered by element in the order of the structure's list, and are given only where an element's atoms differ by 0.05 e or more.", "A Bader charge is not an oxidation state: in a salt it's usually smaller, and in an alloy it also counts how the atoms share the space.", "Our own script averages the atoms' charges, and gives any maximum of the density on a bond between two like atoms of a non-metal or metalloid to those atoms.", "Electrons between the atoms, as in an electride, count as an atom's unless the density has a maximum there.", "The values leave out spin–orbit coupling."], "values": {"mean_charges_e": {"Ca": 1.48, "Mg": 1.6, "Au": -0.86}, "charges_of_unlike_sites_e": {"Au1": -0.51, "Au2": -1.08, "Au3": -0.69, "Au4": -0.92}, "mean_basin_volumes_Å3": {"Ca": 13.3, "Mg": 5.9, "Au": 25.3}}, "structure": {"cell": {"a": 5.486, "b": 9.955, "c": 9.975}, "sites": [["Ca", "4k", 0.25, 0.25, 0.746], ["Mg", "2a", 0, 0, 0], ["Mg", "2b", 0, 0.5, 0], ["Mg", "2c", 0.5, 0, 0.5], ["Au", "2d", 0, 0, 0.5], ["Au", "4k", 0.25, 0.25, 0.0457], ["Au", "4k", 0.25, 0.25, 0.4455], ["Au", "8l", 0.2484, 0.45, 0.2444]], "relaxed_in": "r²SCAN", "starting_structure": "a calculated one, made by putting other elements into a structure from the Materials Project or the Crystallography Open Database and relaxing it with the learned potential PET-OMat"}, "ground_state": {"method": "r²SCAN", "program": "our DFT code", "energy_above_hull_meV_per_atom": 0, "magnetic_order": "none"}, "run_times": {"this_property": ["Our DFT code, r²SCAN single point with Bader charges (14 atoms, 320 k-points): 21 s on 16 vCPUs (AMD EPYC)."]}}